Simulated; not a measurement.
{"formula": "HfZrInC", "space_group": "P-6m2", "property": "relaxed structure and formation energy", "method": {"name": "r²SCAN", "program": "dft", "known_error": "On alloys and other crystals with few anions or none in our tests, it missed measured formation enthalpies by 0.05 eV per atom and volumes by 1.5% on average. Its competing phases and elements may have used any of our builds. Put on one zero, their energies agreed within 0.13 meV per atom in nine of ten, but about one magnetic run in fifty ended in another state."}, "notes": ["A learned potential took the relaxation's first steps, and DFT finished it. No distortion of lower symmetry was looked for, except any that an order of spins or orbitals brings, so the crystal may be unstable against one.", "The values with spin–orbit coupling rest on a further run, with no atom moved. All the others leave it out.", "The hull is built from a list of measured and predicted phases of these elements, in the same method. Most of those were relaxed by a learned potential and then loosely by DFT, which in a few left the potential's cell as it was.", "In our tests the cohesive energies of 22 transition metals missed by 0.4 eV per atom on average, and a compound carries its elements' errors in proportion.", "The states at the Fermi level are averaged over about 0.1 eV.", "A label such as In1 counts that element's sites, in the structure's order.", "Our list of phases has no other structure of this formula, so none was compared."], "values": {"formation_energy_eV_per_atom": -0.826, "energy_above_hull_meV_per_atom": 0, "cohesive_energy_eV_per_atom": 6.34, "band_gap_eV": 0.0, "states_at_fermi_level_per_eV_per_atom": 0.25, "unenhanced_sommerfeld_coefficient_mJ_per_K2_per_mol_of_atoms": 0.58, "density_g_per_cm3": 9.15, "volume_Å3_per_atom": 17.99, "magnetic_order": "none", "formation_energy_with_spin_orbit_eV_per_atom": -0.828, "band_gap_with_spin_orbit_eV": 0.0, "states_at_fermi_level_with_spin_orbit_per_eV_per_atom": 0.25, "dimensions_of_bonding": 3, "is_polar": false, "nearest_neighbours_Å": {"Hf–C": 2.26, "Zr–C": 2.31, "Hf–In": 3.14, "Zr–In": 3.17}, "neighbours": {"Hf": "3 C at 2.26 Å, 3 Zr at 3.12 Å, 3 In at 3.14 Å and 6 Hf at 3.34 Å", "Zr": "3 C at 2.31 Å, 3 Hf at 3.12 Å, 3 In at 3.17 Å and 6 Zr at 3.34 Å", "In1": "6 Zr at 3.17 Å and 6 In at 3.34 Å [anticuboctahedron]", "In2": "6 Hf at 3.14 Å and 6 In at 3.34 Å [anticuboctahedron]", "C": "3 Hf at 2.26 Å and 3 Zr at 2.31 Å [CHf₃Zr₃ octahedron, angles 86 to 95°]"}, "lowest_mixture_of_other_formulas": [{"formula": "Hf4Zr2In3C3", "space_group": "C2/c", "share_of_atoms": 0.75, "formation_energy_eV_per_atom": -0.825, "structure_is_from": "OQMD"}, {"formula": "Zr2InC", "space_group": "P6_3/mmc", "share_of_atoms": 0.25, "formation_energy_eV_per_atom": -0.832, "structure_is_from": "the Materials Project"}], "energy_above_that_mixture_meV_per_atom": 0}, "structure": {"cell": {"a": 3.338, "c": 14.912}, "sites": [["Hf", "2g", 0, 0, 0.3339], ["Zr", "2h", "1/3", "2/3", 0.169], ["In", "1a", 0, 0, 0], ["In", "1d", "1/3", "2/3", 0.5], ["C", "2i", "2/3", "1/3", 0.2541]], "relaxed_in": "r²SCAN", "before_relaxation": {"source": "a calculated one from the Open Quantum Materials Database", "space_group": "P-6m2", "cell": {"a": 3.348, "c": 15.007}, "sites": [["Hf", "2g", 0, 0, 0.3331], ["Zr", "2h", "1/3", "2/3", 0.1692], ["In", "1a", 0, 0, 0], ["In", "1d", "1/3", "2/3", 0.5], ["C", "2i", "2/3", "1/3", 0.2542]]}}, "notes_on_the_results": {"notes": ["Through its 3 C, Hf shares edges with 3 Zr, and corners with 6 Hf (Hf–C–Hf 95°) and 3 Zr. Through its 3 C, Zr shares edges with 3 Hf, and corners with 3 Hf and 6 Zr (Zr–C–Zr 93°). That count leaves out In.", "The formation energy is relative to hcp Hf, ω-Zr (lower in r²SCAN than its usual form), tetragonal In and graphite.", "No lower state came from starting with parallel spins."]}, "run_times": {"relaxation_and_ground_state": ["The learned potential PET-MAD, first guess at the structure, which DFT may not use (8 atoms): 12 s on 4 vCPUs (AMD EPYC).", "r²SCAN single point, 5 runs (8 atoms): from 8 s (363 k-points, light settings) to 37 s (900 k-points) on 4 vCPUs, summing to 89 s.", "r²SCAN relaxation (8 atoms, 363 k-points, 5 steps): 34 s on 4 vCPUs (Intel Xeon).", "r²SCAN single point with band energies (8 atoms, 432 k-points, bands at 150 k-points): 29 s on 4 vCPUs (AMD EPYC).", "r²SCAN single point with density of states (8 atoms, 162 k-points, 1,296-point k-mesh for the density of states): 19 s on 4 vCPUs (AMD EPYC).", "r²SCAN+SOC single point with density of states (8 atoms, 162 k-points, 1,296-point k-mesh for the density of states): 25 s on 16 vCPUs (AMD EPYC).", "Together these used 19 vCPU-minutes."]}}